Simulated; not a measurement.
{"formula": "YMgAuZn", "space_group": "F-43m", "property": "Bader charges", "method": {"name": "r²SCAN, with Bader's analysis of the density", "program": "our DFT code", "known_error": "In our tests on over 100 crystals, our DFT code's and VASP's mean charges of an element differed by 0.01 e in the median, and by about 0.3 e at most, in perchlorates, where our DFT code's match a calculation with all the electrons."}, "notes": ["A Bader charge is not an oxidation state: in a salt it's usually smaller, and in an alloy it also counts how the atoms share the space.", "Our own script averages the atoms' charges, and gives any maximum of the density on a bond between two like atoms of a non-metal or metalloid to those atoms.", "Electrons between the atoms, as in an electride, count as an atom's unless the density has a maximum there.", "The values leave out spin–orbit coupling."], "values": {"mean_charges_e": {"Y": 1.63, "Mg": 1.53, "Au": -2.14, "Zn": -1.02}, "mean_basin_volumes_Å3": {"Y": 15.4, "Mg": 6.7, "Au": 33.6, "Zn": 24.4}}, "structure": {"cell": {"a": 6.842}, "sites": [["Y", "4a", 0, 0, 0], ["Mg", "4b", 0.5, 0.5, 0.5], ["Au", "4c", 0.25, 0.25, 0.25], ["Zn", "4d", 0.75, 0.75, 0.75]], "relaxed_in": "r²SCAN", "starting_structure": "a calculated one from the Alexandria database"}, "ground_state": {"method": "r²SCAN", "program": "our DFT code", "energy_above_hull_meV_per_atom": 24, "magnetic_order": "none"}, "run_times": {"this_property": ["Our DFT code, r²SCAN single point with Bader charges (4 atoms, 14×14×14 k-mesh): 15 s on 4 vCPUs (AMD EPYC)."]}}